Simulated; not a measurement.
{"material": "amorphous SiO₂/largely crystalline HfO₂ with an oxide layer of 75% Ta and 25% Y", "family": "dipole layers between amorphous silica and largely crystalline hafnia", "design": {"dopant": "Ta", "codopant": "Y", "share": 25}, "added_cations_1e14_per_cm2": {"Ta": 5.44, "Y": 1.81}, "method": "Learned potentials made this structure. NEP89 quenched the two films, and PET-MAD relaxed them, and then, with every mass set to 25 u, melted the middle of the stack at 5000 K, held it at 3200 K for 4.5 ps, cooled it to 1400 K in 9 ps and then to 100 K, and relaxed it. r²SCAN at 500 eV (PAW, Γ point, dipole correction) then relaxed it for up to 12 steps, towards 0.12 eV/Å. Atoms tagged 0 stayed where the potentials put them, and those tagged 2 moved as one body. The undoped stacks' and crystalline oxides' values were calculated beforehand in the DFT code, with the same PAW files. A threshold shift is the vacuum step of a blank, which is the same stack with a layer of HfO₂, less this stack's.", "check_against_measurements": "This method missed its check: for six elements, differences between mean shifts were 0.32 V off, where 0.25 was allowed and predicting no change gives 0.44. That supports a large change's direction, and not its size. The other quantities are unchecked. Measured with Y alone, in other stacks: −0.14 V for 0.1 nm of its oxide, and −0.22 V for 0.7 nm (Zheng et al., IEEE Transactions on Electron Devices, 2022).", "limits": "There is no silicon channel, gate metal or fixed charge, and the layer was put at the interface by hand. The potentials have no explicit long-range electrostatics. PET-MAD's energies favour large dipoles more than r²SCAN's do, so it probably exaggerates differences between layers. The slab's free faces can set its gap. The melt's height is fixed by an assumed volume for each oxide, which the added thickness mostly repeats.", "note": "This is one small glass. Its step scatters from glass to glass by 0.6 to 1.2 V, depending on the layer, so only the mean of many is a prediction. A state's shares are as the DFT code divides it among the atoms, and another division would give other shares.", "zero_of_the_shifts": "The blank only adds HfO₂ to HfO₂, which should shift nothing, yet its vacuum step lies 0.26 ± 0.05 V from that of the stack with no layer, for an unknown cause. So the zero of these shifts is unsure by about that much, and those from the blank were mostly more negative than the measured ones. This layer's mean shift is negative from the blank and positive from the stack with no layer, so the calculation doesn't show which way it moves a threshold.", "threshold_shift_of_all_cells_V": {"mean": -0.207, "standard_error": 0.069, "cells": 126, "mean_from_the_stack_with_no_layer": 0.056}, "r2SCAN": {"vacuum_step_hafnia_less_silica_eV": -1.845, "slab_gap_eV": 3.874, "highest_filled_state_shares": {"Si": 0.01, "O": 0.94, "Hf": 0.03, "Ta": 0.01, "Y": 0.01}, "lowest_empty_state_shares": {"Si": 0.01, "O": 0.37, "Hf": 0.06, "Ta": 0.56, "Y": 0.0}, "threshold_shift_V": -0.176, "largest_force_left_eV_per_angstrom": 0.087, "dopants": {"Ta": {"effective_coordination_number": 5.04, "oxygen_bond_angstrom": 1.941, "share_of_its_oxygens_on_Si": 0.48, "share_of_its_oxygens_on_Hf": 0.38}, "Y": {"effective_coordination_number": 5.07, "oxygen_bond_angstrom": 2.242, "share_of_its_oxygens_on_Si": 0.5, "share_of_its_oxygens_on_Hf": 0.42}}, "Si_O_Si_bridges": 39, "oxygens_on_one_Si": 18, "O_O_bonds": 0}, "structure_from_the_learned_potentials": {"cell_angstrom": [10.5, 10.5, 30.0], "elements": "Si O O Si O O Si O O O O O O O O O O O Si Si O Si O O O O Si Si O O Si O O Si Si O Si O Si Si O O O O Si Si O O O O O O O Si Si O O O Si Si Si O O Si O O O Si O O O Si O Hf Hf O Hf O O O Hf O O Hf O O O O O O Hf Hf Hf O O O O Hf O Hf Hf O O Hf Hf O O Hf O Hf Hf O Hf O Hf O Hf O O O O O Hf O O Hf O O O Hf O O O O O O O O O O O Hf O Hf O Ta O O O O Ta O O Ta Ta Ta O O O Y O O Y O O Ta O O O O", "tags": "11011001011100100110111101100100010001010000011110010010001101101000101011122212211221222112121122221112122112222112111122112212112121122122111211111111111111111111111111", "positions_angstrom": [[2.947, 9.421, 11.3], [3.384, 6.738, 9.972], [6.627, 9.704, 5.635], [9.799, 2.34, 12.514], [2.352, 4.703, 14.547], [6.718, 4.893, 7.829], [4.509, 2.993, 8.542], [5.886, 2.936, 9.413], [7.6, 8.615, 7.927], [0.011, 1.075, 13.258], [5.02, 4.888, 15.095], [9.243, 9.444, 9.999], [5.556, 5.339, 5.492], [1.045, 4.351, 6.152], [4.0, 9.729, 10.083], [8.348, 3.036, 8.492], [1.243, 9.675, 5.766], [7.545, 4.832, 10.34], [2.962, 6.549, 11.515], [0.204, 8.68, 6.542], [3.21, 8.027, 12.11], [7.208, 1.678, 14.006], [3.261, 0.077, 12.377], [1.155, 8.285, 14.993], [4.457, 6.346, 7.611], [8.283, 2.606, 13.114], [3.649, 4.106, 15.46], [7.862, 9.688, 6.712], [9.864, 2.401, 6.455], [1.669, 3.124, 10.888], [4.021, 10.445, 8.652], [7.293, 3.114, 6.044], [2.915, 6.08, 5.519], [0.618, 2.35, 9.902], [3.371, 5.82, 8.674], [4.822, 3.277, 6.962], [7.117, 3.914, 9.073], [9.18, 6.811, 9.515], [1.555, 5.878, 6.408], [8.185, 6.276, 10.746], [3.652, 4.265, 9.092], [3.831, 10.454, 5.531], [1.917, 5.953, 7.989], [3.85, 1.557, 8.741], [6.113, 4.17, 6.49], [0.592, 0.994, 14.824], [7.229, 7.635, 10.511], [10.31, 5.894, 14.565], [5.683, 1.385, 13.518], [1.891, 1.73, 6.384], [5.171, 9.845, 7.67], [0.643, 0.801, 9.431], [8.015, 0.734, 7.2], [0.844, 2.901, 6.889], [8.902, 6.487, 13.863], [9.223, 9.119, 6.034], [2.683, 10.059, 7.816], [0.941, 3.118, 8.502], [0.309, 9.72, 9.578], [8.3, 8.233, 9.382], [2.395, 0.167, 6.329], [3.66, 5.236, 12.16], [7.799, 5.496, 14.649], [8.362, 2.306, 7.021], [1.443, 9.249, 10.654], [4.749, 7.971, 5.612], [0.517, 7.113, 6.151], [4.431, 6.442, 5.997], [8.772, 6.146, 12.254], [0.293, 8.938, 8.149], [9.793, 2.349, 10.896], [5.069, 9.499, 6.071], [10.043, 7.474, 20.77], [6.297, 1.74, 17.106], [8.117, 9.34, 15.537], [3.585, 9.159, 22.689], [4.703, 7.41, 22.978], [6.068, 0.407, 24.45], [6.186, 6.678, 16.986], [3.584, 5.664, 22.689], [4.7, 0.409, 22.975], [0.246, 2.355, 15.578], [7.821, 8.895, 19.37], [7.366, 9.153, 24.078], [3.585, 2.161, 22.687], [7.661, 6.043, 19.294], [8.836, 5.656, 22.69], [6.112, 2.153, 22.492], [8.51, 0.403, 24.5], [10.204, 5.608, 18.874], [9.052, 7.407, 18.855], [2.118, 9.157, 24.082], [8.836, 4.008, 19.11], [3.261, 3.911, 24.502], [2.26, 4.217, 19.939], [4.875, 3.8, 20.83], [8.51, 3.902, 24.499], [4.7, 3.912, 22.975], [8.515, 7.405, 24.506], [7.363, 2.152, 24.076], [1.062, 9.114, 20.436], [4.807, 0.431, 16.996], [4.796, 9.153, 18.897], [2.115, 2.16, 24.077], [1.033, 5.75, 20.379], [0.819, 3.91, 24.451], [8.837, 9.153, 22.689], [8.76, 0.441, 19.095], [7.825, 0.257, 17.243], [9.954, 7.405, 22.981], [9.95, 3.904, 22.976], [0.866, 9.148, 22.498], [7.366, 5.654, 24.078], [2.195, 0.231, 20.262], [6.1, 9.255, 20.382], [3.267, 7.412, 24.508], [1.026, 2.132, 20.213], [6.267, 8.984, 15.522], [7.421, 3.916, 20.567], [4.498, 5.524, 19.039], [6.114, 9.151, 22.494], [6.073, 7.405, 24.452], [3.672, 0.4, 18.785], [2.353, 9.622, 17.511], [6.069, 3.908, 24.45], [2.115, 5.66, 24.081], [2.078, 7.433, 20.199], [0.862, 2.153, 22.494], [7.537, 2.218, 18.738], [6.274, 2.206, 20.44], [6.113, 5.655, 22.493], [5.382, 7.412, 20.912], [0.863, 5.654, 22.496], [10.026, 2.185, 18.888], [0.147, 3.655, 13.047], [3.261, 0.411, 24.5], [8.835, 2.152, 22.686], [9.295, 8.106, 16.932], [0.824, 7.404, 24.457], [0.82, 0.409, 24.451], [10.19, 0.421, 20.809], [6.009, 5.572, 20.359], [7.408, 0.498, 20.571], [9.951, 0.404, 22.976], [4.931, 2.122, 18.864], [3.766, 3.832, 18.714], [10.434, 9.337, 18.723], [10.38, 10.323, 15.778], [3.189, 2.76, 12.869], [3.442, 7.081, 15.535], [1.711, 6.566, 15.405], [8.698, 8.02, 14.147], [2.178, 0.662, 14.726], [1.964, 4.213, 12.422], [6.565, 5.113, 16.226], [0.732, 8.921, 16.835], [8.004, 0.339, 14.261], [8.351, 4.441, 17.104], [1.425, 5.969, 11.774], [4.721, 8.444, 16.756], [3.096, 4.359, 16.996], [5.733, 3.798, 17.388], [9.382, 3.868, 15.214], [10.269, 3.886, 20.822], [4.877, 0.443, 20.795], [3.743, 1.318, 13.784], [7.143, 2.586, 15.388], [2.472, 2.148, 18.712], [3.967, 2.534, 15.336], [1.239, 6.996, 17.156]]}, "structure_after_r2SCAN": {"cell_angstrom": [10.5, 10.5, 30.0], "elements": "Si O O Si O O Si O O O O O O O O O O O Si Si O Si O O O O Si Si O O Si O O Si Si O Si O Si Si O O O O Si Si O O O O O O O Si Si O O O Si Si Si O O Si O O O Si O O O Si O Hf Hf O Hf O O O Hf O O Hf O O O O O O Hf Hf Hf O O O O Hf O Hf Hf O O Hf Hf O O Hf O Hf Hf O Hf O Hf O Hf O O O O O Hf O O Hf O O O Hf O O O O O O O O O O O Hf O Hf O Ta O O O O Ta O O Ta Ta Ta O O O Y O O Y O O Ta O O O O", "tags": "11011001011100100110111101100100010001010000011110010010001101101000101011122212211221222112121122221112122112222112111122112212112121122122111211111111111111111111111111", "positions_angstrom": [[2.911, 9.396, 11.297], [3.382, 6.739, 9.97], [6.627, 9.704, 5.635], [9.616, 2.441, 12.368], [2.086, 4.747, 14.419], [6.718, 4.893, 7.829], [4.509, 2.993, 8.542], [5.887, 2.934, 9.407], [7.6, 8.615, 7.927], [-0.19, 1.17, 13.113], [4.687, 5.089, 14.925], [9.222, 9.437, 9.998], [5.556, 5.339, 5.492], [1.045, 4.351, 6.152], [3.969, 9.754, 10.101], [8.348, 3.036, 8.492], [1.243, 9.675, 5.766], [7.509, 4.83, 10.334], [2.927, 6.545, 11.501], [0.204, 8.68, 6.542], [3.213, 8.013, 12.11], [6.97, 1.786, 13.772], [3.118, 0.049, 12.412], [0.781, 8.301, 14.817], [4.457, 6.346, 7.611], [8.08, 2.716, 12.921], [3.398, 4.208, 15.342], [7.862, 9.688, 6.712], [9.864, 2.401, 6.455], [1.588, 3.102, 10.874], [4.021, 10.445, 8.652], [7.293, 3.114, 6.044], [2.915, 6.08, 5.519], [0.561, 2.339, 9.868], [3.371, 5.82, 8.674], [4.822, 3.277, 6.962], [7.117, 3.914, 9.073], [9.141, 6.813, 9.475], [1.555, 5.878, 6.408], [8.124, 6.288, 10.679], [3.652, 4.265, 9.092], [3.831, 10.454, 5.531], [1.917, 5.953, 7.989], [3.85, 1.557, 8.741], [6.113, 4.17, 6.49], [0.303, 1.081, 14.697], [7.175, 7.641, 10.459], [9.993, 5.946, 14.506], [5.432, 1.515, 13.342], [1.891, 1.73, 6.384], [5.171, 9.845, 7.67], [0.624, 0.784, 9.447], [8.015, 0.734, 7.2], [0.844, 2.901, 6.889], [8.64, 6.561, 13.742], [9.223, 9.119, 6.034], [2.683, 10.059, 7.816], [0.941, 3.118, 8.502], [0.287, 9.703, 9.582], [8.277, 8.242, 9.372], [2.395, 0.167, 6.329], [3.555, 5.184, 12.118], [7.482, 5.577, 14.433], [8.362, 2.306, 7.021], [1.415, 9.205, 10.648], [4.749, 7.971, 5.612], [0.517, 7.113, 6.151], [4.431, 6.442, 5.997], [8.713, 6.166, 12.167], [0.293, 8.938, 8.149], [9.674, 2.398, 10.757], [5.069, 9.499, 6.071], [9.385, 7.577, 20.476], [5.682, 1.936, 16.737], [7.633, 9.452, 15.228], [2.897, 9.262, 22.382], [4.014, 7.514, 22.671], [5.38, 0.511, 24.143], [5.99, 6.949, 16.747], [2.896, 5.768, 22.382], [4.012, 0.513, 22.668], [-0.069, 2.431, 15.451], [7.148, 8.959, 19.043], [6.678, 9.257, 23.772], [2.897, 2.265, 22.38], [7.079, 6.085, 19.079], [8.148, 5.76, 22.383], [5.424, 2.257, 22.185], [7.822, 0.507, 24.193], [9.59, 5.727, 18.598], [8.41, 7.495, 18.546], [1.429, 9.261, 23.775], [8.202, 4.102, 18.881], [2.573, 4.015, 24.195], [1.596, 4.348, 19.745], [4.182, 3.872, 20.49], [7.822, 4.005, 24.192], [4.012, 4.016, 22.668], [7.827, 7.509, 24.199], [6.674, 2.256, 23.769], [0.421, 9.233, 20.141], [4.259, 0.478, 16.651], [4.189, 9.284, 18.588], [1.427, 2.263, 23.77], [0.368, 5.908, 20.102], [0.131, 4.014, 24.144], [8.149, 9.257, 22.382], [8.119, 0.521, 18.755], [7.235, 0.327, 16.907], [9.266, 7.509, 22.674], [9.262, 4.008, 22.669], [0.178, 9.252, 22.191], [6.677, 5.758, 23.772], [1.563, 0.335, 19.988], [5.457, 9.348, 20.081], [2.578, 7.516, 24.201], [0.352, 2.193, 19.942], [5.768, 9.2, 15.032], [6.737, 3.969, 20.303], [3.904, 5.65, 18.737], [5.425, 9.255, 22.187], [5.385, 7.509, 24.145], [3.033, 0.503, 18.466], [1.712, 9.759, 17.362], [5.381, 4.012, 24.143], [1.426, 5.764, 23.774], [1.444, 7.552, 19.962], [0.174, 2.257, 22.187], [6.921, 2.285, 18.431], [5.629, 2.263, 20.108], [5.425, 5.759, 22.186], [4.747, 7.508, 20.604], [0.175, 5.757, 22.189], [9.398, 2.254, 18.594], [-0.059, 3.753, 12.912], [2.573, 0.515, 24.193], [8.146, 2.256, 22.379], [8.781, 8.173, 16.639], [0.135, 7.508, 24.15], [0.131, 0.513, 24.144], [9.538, 0.515, 20.516], [5.386, 5.676, 20.055], [6.766, 0.575, 20.254], [9.263, 0.508, 22.669], [4.304, 2.265, 18.477], [3.103, 3.94, 18.623], [9.782, 9.403, 18.453], [9.988, 10.391, 15.522], [2.914, 2.744, 12.951], [3.078, 7.163, 15.444], [1.362, 6.603, 15.297], [8.351, 8.092, 13.946], [1.903, 0.767, 14.709], [1.799, 4.259, 12.367], [6.257, 5.315, 16.017], [0.191, 8.949, 16.596], [7.75, 0.425, 13.946], [7.985, 4.576, 16.856], [1.356, 6.042, 11.734], [4.4, 8.586, 16.457], [2.672, 4.417, 16.802], [5.464, 4.013, 17.159], [9.032, 3.906, 15.044], [9.585, 3.977, 20.523], [4.223, 0.568, 20.474], [3.532, 1.3, 13.795], [6.892, 2.658, 15.17], [1.836, 2.27, 18.501], [3.908, 2.654, 15.329], [0.786, 7.055, 17.004]]}, "run_times": ["melt and quench of 2 cells with the learned potential PET-MAD, 64 runs (170 atoms): 2,291 to 6,774 s each on 4 vCPUs (AMD EPYC, Intel Xeon).", "r²SCAN relaxation, 128 runs (170 atoms): 118 to 1,296 s each on 16 vCPUs (AMD EPYC, Intel Xeon).", "HSE06 single point, 4 runs (170 atoms): 442 to 1,157 s each on 16 vCPUs (AMD EPYC)."]}